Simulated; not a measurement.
{"formula": "TaMn4Al", "space_group": "F-43m", "property": "electric field gradients and quadrupole couplings", "method": {"name": "r²SCAN", "program": "dft", "known_error": "In our tests on 74 crystals, none a known magnet or with a U, 83 quadrupole couplings lay typically 10% from the measured ones, but small ones can be far off, and in four salts with nearly degenerate d orbitals Fe's Mössbauer splittings were mostly 1.6 to 3 times too large."}, "notes": ["The gradients are for atoms at rest. Vzz is the tensor's principal value of largest size. A coupling is the size of eQVzz/h, for the isotope's tabulated quadrupole moment Q (Stone, IAEA, INDC(NDS)-0833, 2021).", "Spin–orbit coupling is left out, which can move the gradients at and beside Ta. In our tests it moved some heavy elements' by next to nothing, and Bi's in Bi₂Se₃ by over half.", "The gradients are those of the magnetic state, whose order, uneven filling of the orbitals or slight distortion can give a site a gradient or an asymmetry that the structure's symmetry forbids. Where it makes a site's atoms differ, the largest is given. An NQR line leaves out the hyperfine field of that order, which would split it.", "The remaining notes are on the crystal's structure and ground state.", "r²SCAN can give a metal moments that are too large, or that the real one lacks, and can choose the wrong order."], "caution": "Some of these results are doubtful; see the notes after them.", "structure": {"cell": {"a": 6.827}, "sites": [["Ta", "4a", 0, 0, 0], ["Mn", "16e", 0.6237, 0.6237, 0.6237], ["Al", "4c", 0.25, 0.25, 0.25]], "relaxed_in": "r²SCAN", "starting_structure": "a calculated one from the Alexandria database"}, "values": {"sites": {"Ta": {"Vzz_1e21_V_per_m2": -3.69, "asymmetry": 0.0, "isotope": "181Ta", "quadrupole_coupling_size_MHz": 283, "highest_NQR_line_MHz": 60.6}, "Mn": {"Vzz_1e21_V_per_m2": -3.0, "asymmetry": 0.84, "Vzz_axis": "at 47° to its shortest bond (to Mn)", "isotope": "55Mn", "quadrupole_coupling_size_MHz": 23.9, "highest_NQR_line_MHz": 6.49}, "Al": {"Vzz_1e21_V_per_m2": -0.33, "asymmetry": 0.0, "isotope": "27Al", "quadrupole_coupling_size_MHz": 1.18, "highest_NQR_line_MHz": 0.355}}}, "ground_state": {"method": "r²SCAN", "program": "dft", "energy_above_hull_meV_per_atom": 87, "magnetic_order": "antiferromagnetic"}, "notes_on_the_results": {"notes": ["By Löwdin's projections, Mn's d orbitals hold 5.89 electrons, and dxy + dx²−y² − (dxz + dyz)/2 − dz² is −0.10, with z along the axis of Vzz. These counts move charge from anions to cations, so they compare only between sites with like neighbours, and to about 0.03 electron. A positive imbalance makes Vzz more positive, but uneven p orbitals, which aren't counted, often outweigh it.", "At Ta and Al, a coarser mesh of k-points may change the gradient by up to a quarter, or by 0.04 × 10²¹ V/m² where it is small.", "Where the asymmetry is near 1, Vzz's sign and axis say little.", "The remaining notes are on the crystal's structure and ground state.", "In its magnetic order, a distortion strains the crystal by up to 0.8% and shifts atoms by up to 0.03 Å, which is averaged out in the structure that is given."]}, "run_times": {"this_property": ["r²SCAN single point with electric field gradients, 2 runs (12 atoms, spin-polarised): 25 s (500 k-points) and 41 s (1,210 k-points) on 16 vCPUs (AMD EPYC).", "r²SCAN single point (12 atoms, 500 k-points, spin-polarised): 30 s on 16 vCPUs (AMD EPYC).", "Together these used 26 vCPU-minutes."]}}